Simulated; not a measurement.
{"formula": "TaCoGe", "space_group": "Pnma", "property": "surface energy and work function", "of": {"face": "(2 1 0)", "termination": "Ge, with Ta at 0.19 Å beneath it as cut"}, "method": {"name": "r²SCAN on a slab", "program": "dft", "known_error": "In our r²SCAN tests, work functions were 0.2 eV too low on average and up to 0.7 (37 faces of 16 crystals), and five elements' mean surface energies within 21% of measurement; compounds' are untested."}, "notes": ["The slab has no spin, so any moment that Co would take up at the face is left out.", "The surface stress is rough: in our test on one face of a metal, it went from 0.8 to 1.9 N/m with the mesh and the thickness.", "The slab is bare and stoichiometric. A learned potential (PET-OMat) chose its cut and starting positions, from which r²SCAN relaxed it. A reconstruction may have been missed, and no other thickness was tried.", "The values leave out spin–orbit coupling.", "The remaining notes are on the crystal's structure and ground state.", "A real form can lie above another if it is made at high pressure or temperature. DFT can also misrank two forms, as r²SCAN puts rutile above anatase, and hcp Co above bcc.", "r²SCAN puts the magnetic metals Cr, Fe and Co too low in energy beside many of their compounds, so one that has been made can seem unstable, most of all where that element is among its competing phases."], "structure": {"cell": {"a": 6.278, "b": 3.718, "c": 7.081}, "sites": [["Ta", "4c", 0.0205, 0.25, 0.1832], ["Co", "4c", 0.1394, 0.25, 0.5634], ["Ge", "4c", 0.2695, 0.25, 0.8819]], "relaxed_in": "r²SCAN", "starting_structure": "a calculated one from the Materials Project", "slab": {"atoms": 60, "thickness_A": 12.0, "surface_cell": {"a": 7.08, "b": 9.73, "gamma": 90.0}}}, "values": {"surface_energy_J_per_m2": 2.2, "work_function_eV": 4.64, "tensile_surface_stress_averaged_over_directions_N_per_m": 2.4, "outer_atoms_move_out_from_slab_middle_A": {"Ge": 0.11}}, "ground_state": {"method": "r²SCAN", "program": "dft", "energy_above_hull_meV_per_atom": 111, "magnetic_order": "none"}, "notes_on_the_results": {"notes": ["The cut breaks 17.4 Ta–Co (2.77 to 2.96 Å), 11.6 Co–Ge (2.33 to 2.35 Å), 11.6 Ta–Ge (2.64 to 2.68 Å), 8.7 Ta–Ta (3.20 to 3.28 Å) and 2.9 Co–Co (2.71 Å) bonds per nm², for the two new faces together.", "The remaining notes are on the crystal's structure and ground state.", "The crystal lies 111 meV per atom above another structure of this formula, one from Alexandria in space group F-43m."]}, "run_times": {"this_property": ["The learned potential PET-OMat, first guess at the structure, which DFT may not use (12 atoms): 11 s on 4 vCPUs (AMD EPYC).", "The learned potential PET-OMat, screening and relaxations of candidate slabs, 3 runs (at most 112 atoms): from 50 s (1 face) to 3.8 min (13 faces) on 16 vCPUs, summing to 6.0 min.", "r²SCAN relaxation in a fixed cell, 3 runs (cell with vacuum): from 38 s (24 atoms, 60 k-points, 5 steps) to 1.9 min (48 atoms, 30 k-points, 6 steps) on 16 vCPUs (AMD EPYC), summing to 4.2 min.", "r²SCAN single point, 6 runs: from 21 s (12 atoms, 1,350 k-points) to 2.2 min (48 atoms, 64 k-points, cell with vacuum) on 16 vCPUs (AMD EPYC), summing to 6.2 min.", "Together these used 4.4 vCPU-hours.", "These runs were for 3 cuts of its faces together."]}}